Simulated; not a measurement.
{"formula": "EuAcMg2", "space_group": "P4/mmm", "property": "relaxed structure and formation energy", "method": {"name": "r²SCAN", "program": "dft", "known_error": "On alloys and other crystals with few anions or none in our tests, it missed measured formation enthalpies by 0.05 eV per atom and volumes by 1.5% on average."}, "notes": ["A learned potential took the relaxation's first steps, and DFT finished it. No distortion of lower symmetry was looked for, except any that an order of spins or orbitals brings, so the crystal may be unstable against one.", "The values with spin–orbit coupling rest on a further run, with no atom moved and the spins started along c. All the others leave it out.", "The hull is built from a list of measured and predicted phases of these elements, in the same method. Most of those were relaxed by a learned potential and then loosely by DFT, which in a few left the potential's cell as it was.", "The states at the Fermi level are averaged over about 0.1 eV.", "r²SCAN puts Eu's filled 4f levels too high, which narrows the gap of a compound of divalent Eu or closes it, and its volume can be 5% too small.", "Actinium has no stable isotope, so this crystal is radioactive.", "r²SCAN can choose the wrong magnetic order in a metal."], "structure": {"cell": {"a": 5.765, "c": 4.118}, "sites": [["Eu", "1a", 0, 0, 0], ["Ac", "1c", 0.5, 0.5, 0], ["Mg", "2e", 0, 0.5, 0.5]], "relaxed_in": "r²SCAN", "before_relaxation": {"source": "a calculated one from the Alexandria database", "space_group": "P4/mmm", "cell": {"a": 5.763, "c": 4.082}, "sites": [["Eu", "1a", 0, 0, 0], ["Ac", "1c", 0.5, 0.5, 0], ["Mg", "2e", 0, 0.5, 0.5]]}}, "values": {"formation_energy_eV_per_atom": -0.096, "energy_above_hull_meV_per_atom": 15, "cohesive_energy_eV_per_atom": 2.38, "band_gap_eV": 0.0, "states_at_fermi_level_per_eV_per_atom": 0.71, "unenhanced_sommerfeld_coefficient_mJ_per_K2_per_mol_of_atoms": 1.66, "density_g_per_cm3": 5.19, "volume_Å3_per_atom": 34.21, "magnetic_order": "antiferromagnetic", "kind_of_order_is_decided_in_this_method": true, "net_moment_μB_per_formula_unit": 0.0, "formation_energy_with_spin_orbit_eV_per_atom": -0.101, "band_gap_with_spin_orbit_eV": 0.0, "states_at_fermi_level_with_spin_orbit_per_eV_per_atom": 0.73, "dimensions_of_bonding": 3, "is_polar": false, "nearest_neighbours_Å": {"Ac–Mg": 3.54, "Eu–Mg": 3.54}, "neighbours": {"Eu": "8 Mg at 3.54 Å, 4 Ac at 4.08 Å and 2 Eu at 4.12 Å", "Ac": "8 Mg at 3.54 Å, 4 Eu at 4.08 Å and 2 Ac at 4.12 Å", "Mg": "4 Eu at 3.54 Å and 4 Ac at 3.54 Å"}, "lowest_mixture_of_other_formulas": [{"formula": "AcMg2", "space_group": "Fd-3m", "share_of_atoms": 0.474, "formation_energy_eV_per_atom": -0.144, "structure_is_by_analogy": true}, {"formula": "EuMg", "space_group": "Pmma", "share_of_atoms": 0.368, "formation_energy_eV_per_atom": -0.103, "structure_is_from": "the Materials Project"}, {"formula": "Eu5Ac7", "space_group": "Cm", "share_of_atoms": 0.158, "formation_energy_eV_per_atom": -0.028, "structure_is_from": "our own calculations"}], "energy_above_that_mixture_meV_per_atom": 15}, "notes_on_the_results": {"notes": ["The formation energy is relative to distorted bcc Eu (antiferromagnetic in r²SCAN), fcc Ac and hcp Mg.", "Another structure of this formula, one from the Materials Project in space group Fm-3m, lies 1 meV per atom above the crystal, which counts as a tie, and has nearly the same volume."]}, "run_times": {"relaxation_and_ground_state": ["The learned potential PET-OMat, first guess at the structure, which DFT may not use (4 atoms): 10 s on 4 vCPUs (AMD EPYC).", "r²SCAN single point, 10 runs (spin-polarised): from 10 s (4 atoms, 72 k-points) to 47 s (8 atoms, 160 k-points, light settings) on 4 vCPUs (Intel Xeon), summing to 4.6 min.", "r²SCAN single point (8 atoms, 768 k-points, spin-polarised): 29 s on 16 vCPUs (Intel Xeon).", "r²SCAN relaxation (4 atoms, 300 k-points, spin-polarised, 5 steps): 78 s on 4 vCPUs (Intel Xeon).", "r²SCAN relaxation, 2 runs (4 atoms, spin-polarised, 5 steps): 2.1 min (1,536 k-points) and 2.4 min (1,568 k-points) on 16 vCPUs (Intel Xeon).", "r²SCAN single point with band energies (8 atoms, 768 k-points, bands at 84 k-points, spin-polarised): 65 s on 16 vCPUs (Intel Xeon).", "r²SCAN single point with density of states (8 atoms, 4×4×4 k-mesh, 8×8×8 k-mesh for the density of states, spin-polarised): 19 s on 16 vCPUs (Intel Xeon).", "r²SCAN+SOC single point with density of states (8 atoms, 4×4×4 k-mesh, 8×8×8 k-mesh for the density of states): 3.1 min on 16 vCPUs (Intel Xeon).", "Together these used 2.9 vCPU-hours."]}}